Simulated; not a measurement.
{"series": "SiH4* + F* → SiH3* + HF* on tetragonal WSi₂(112)", "what_changes": "the layer that covers the face", "about": "These values are gathered from the members' own records, and the series may have further members that aren't given here. A pair of members is compared in the methods that have both. The methods disagree on it if two put it in opposite orders, each by more than any stated margin, and it's otherwise too close to tell if one is within that margin. Signs are counted likewise. A percentage is null where the mean size is within the margin. Agreement between methods doesn't show that they're right.", "quantities": [{"quantity": "the top above the reactants, in eV", "methods_and_checks": ["Plane-wave PAW DFT. rev-vdW-DF2 made the structures and vibrations, from starts that learned potentials proposed, and r²SCAN+rVV10, optB88-vdW and RPBE are single points on those structures. optB88-vdW is close kin to rev-vdW-DF2, so their agreement shows little. RPBE has no dispersion, so it binds large fragments too weakly, to the slab and to each other. A star marks what is adsorbed. Energies are electronic, with no zero-point energy unless they say so. PET-MAD ran with D3 dispersion. A covered cell keeps its whole layer, and no barrier to getting through that is counted. Against 15 barriers of small molecules on Ru, Rh, Ir and NiAl, derived from measurements (three are those of functionals that match molecular beams, one of them RPBE), the mean absolute error was 0.41 eV (46% of the mean size) in rev-vdW-DF2, 0.50 (55%) in r²SCAN+rVV10, 0.35 (39%) in optB88-vdW and 0.16 (18%) in RPBE. On average rev-vdW-DF2 put the 7 from the gas 0.56 eV (77%) too low, the 5 splittings on the surface 0.29 eV (31%) too low and the 3 recombinations 0.28 eV (22%) too high. In rev-vdW-DF2, 29 differences between them of over 0.2 eV (0.87 on average) were 58% off, and 86% had the right sign. So rev-vdW-DF2 missed our pass mark (0.2 eV and 25%, with differences under 50% off and 85% right in sign). RPBE met it. Trends between faces are barely tested. No measured case had a halogen, a precursor or a large ligand, or was on Mo or a silicide. That check is of clean faces. Among spectators only two values were checked, water's binding among O on Ru and CO's barrier to burning among O on Rh (with 0.44 of a layer, against the measured 0.5), and the mean absolute error was 0.18 eV (20% of the mean size) in rev-vdW-DF2, 0.33 (37%) in r²SCAN+rVV10, 0.18 (21%) in optB88-vdW and 0.27 (30%) in RPBE. These are too few for a pass."], "members": [{"member": "none", "rev-vdW-DF2": 1.96, "r²SCAN+rVV10": 2.05, "optB88-vdW": 2.08, "RPBE": 2.08}, {"member": "F*, 21 in the cell, or 16.9 a nm²", "note": "Its own record lists doubts. ", "rev-vdW-DF2": 2.41, "r²SCAN+rVV10": 2.42, "optB88-vdW": 2.55, "RPBE": 3.1}], "agreement": {"margin": 0.05, "all methods but RPBE": {"on_each_member's_sign": {"agree": 2, "disagree": 0}, "on_each_pair's_order": {"agree": 1, "disagree": 0}}, "all methods": {"on_each_member's_sign": {"agree": 2, "disagree": 0}, "on_each_pair's_order": {"agree": 1, "disagree": 0}}, "r²SCAN+rVV10 against rev-vdW-DF2": {"on_each_member's_sign": {"agree": 2, "disagree": 0}, "on_each_pair's_order": {"agree": 1, "disagree": 0}, "mean_difference": 0.05, "mean_absolute_difference_as_percent_of_the_mean_size": 2.3, "mean_absolute_difference_in_changes_between_members_as_percent_of_their_mean_size": 17.8}, "optB88-vdW against rev-vdW-DF2": {"on_each_member's_sign": {"agree": 2, "disagree": 0}, "on_each_pair's_order": {"agree": 1, "disagree": 0}, "mean_difference": 0.13, "mean_absolute_difference_as_percent_of_the_mean_size": 5.9, "mean_absolute_difference_in_changes_between_members_as_percent_of_their_mean_size": 4.4}, "RPBE against rev-vdW-DF2": {"on_each_member's_sign": {"agree": 2, "disagree": 0}, "on_each_pair's_order": {"agree": 1, "disagree": 0}, "mean_difference": 0.405, "mean_absolute_difference_as_percent_of_the_mean_size": 18.5, "mean_absolute_difference_in_changes_between_members_as_percent_of_their_mean_size": 126.7}}}]}